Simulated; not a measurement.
{"formula": "BaSe", "space_group": "Fm-3m", "property": "point defect", "of": {"defect": "Cr on Ba's site"}, "method": {"name": "r²SCAN+rVV10 supercell at one k-point, searched from several starting structures in PBEsol, corrected for its size, and set against HSE06's band edges", "program": "VASP 6.6.1, with our DFT code for the band edges and the permittivity, and pydefect 0.10.1 for the correction", "known_error": "Twenty-nine levels of Ti to Cu, nearly all in tetrahedral semiconductors, were 0.2 eV from measured ones on average, but both in gaps of over 3.5 eV were 0.8 too high; formation energies were 0.5 eV off for Schottky and Frenkel pairs, nearly all in halides, and a like calculation of neutral oxygen vacancies was 0.8 eV off."}, "notes": ["Charges from +5 to −2 were calculated, in a supercell of 54 atoms whose images lie 14.0 Å apart. There, at one mean-value k-point, away from Γ, VASP relaxed 50 defect structures with PBEsol, and then, with r²SCAN+rVV10, the best at each charge that the defect held. A relaxation stops, often at its first step in the second functional, once it is predicted to gain under 4 meV more in the first or 8 meV in the second, and that gain is counted. One that runs out of steps may have up to 50 meV left. The size correction (after Kumagai and Oba) uses a static permittivity of 11.9.", "Only the nearest neighbours are listed, so longer bonds may be left out.", "The remaining notes are on the crystal's structure and ground state.", "The gap in r²SCAN+rVV10 is typically 20 to 30% too narrow, by our tests."], "caution": "Some of these results are doubtful; see the notes after them.", "values": {"stable_charges": null, "transition_levels": null, "formation_energy_with_fermi_level_at_valence_band_top_eV": null, "formation_energy_with_fermi_level_in_mid_gap_eV": null}, "structure": {"cell": {"a": 6.609}, "sites": [["Ba", "4a", 0, 0, 0], ["Se", "4b", 0.5, 0.5, 0.5]], "relaxed_in": "r²SCAN+rVV10", "starting_structure": "a measured one from the Crystallography Open Database"}, "ground_state": {"method": "r²SCAN+rVV10", "program": "our DFT code", "energy_above_hull_meV_per_atom": 0, "magnetic_order": "none"}, "notes_on_the_results": {"notes": ["The band edges are HSE06's, by our DFT code, 2.8 eV apart. Aligned by the mean electrostatic potential, HSE06's valence-band top lies 0.32 eV below r²SCAN+rVV10's, and its conduction-band bottom 0.26 eV above r²SCAN+rVV10's, whose gap is 2.23 eV with the supercell's settings. Unless it is said below, a deep level stays put while those edges move, so its depth changes by that edge's shift.", "The defect's levels aren't settled, since at a charge of +4 and +2 a run didn't finish or didn't settle.", "The study goes on without counting those runs of the defect, so none of the numbers below is settled. As the Fermi level rises through the gap, the defect's charge goes from +1 to 0, then −1. (+1/0) lies 1.20 eV above the valence-band top and 1.61 eV below the conduction-band bottom. (0/−1) lies 1.93 eV above the valence-band top and 0.87 eV below the conduction-band bottom.", "At a charge of +1, with three unpaired electrons and 91% of the atoms' spin on one Cr, it has 6 Se at 2.67 to 3.04 Å, where Ba had 6 Se at 3.30 Å. At a charge of 0, with four unpaired electrons and 96% of the atoms' spin on one Cr, it has 5 Se at 2.82 to 2.99 Å, where Ba had 6 Se at 3.30 Å (of which 1 Se is now 3.73 Å away), and lies 0.3 Å off the site. At a charge of −1, with five unpaired electrons and 96% of the atoms' spin on one Cr, it has 3 Se at 2.64 Å, where Ba had 6 Se at 3.30 Å (of which 3 Se are now 4.31 Å away), and lies 1.3 Å off the site.", "Formation energy, not settled: 1.79 eV with the Fermi level in mid-gap (0.59 eV at the valence-band top and 0.92 eV at the conduction-band bottom), under the conditions of growth that favour the defect most, with chemical potentials, counted from the elements at 0 K, of 0.00 eV for Cr and −3.34 eV for Ba, in equilibrium with elemental Cr and solid Cr₃Se₄ from the Materials Project.", "At a charge of +1 the defect can capture an electron from the conduction-band bottom, which frees 1.61 eV. Its luminescence isn't settled, since its levels aren't, so these numbers are only for information. The atoms then move, by 7.3 amu^½ Å in mass-weighted distance, and give 0.81 eV to phonons, so the emission peaks at 0.80 eV. Of that relaxation, 0.20 eV is the correction for the cell's size, mostly for the ions' polarisation beyond it. The motion and its forces are only those within the cell. By the forces that set off that motion, the phonons' mean energy is 14 meV, and so the Huang–Rhys factor is 58. That makes the band 0.25 eV wide at half its height in the cold, and 0.49 eV at 300 K. The two states' parabolas cross 0.20 eV up, which is the classical barrier to capture without light. Any error in HSE06's gap passes into these energies.", "At a charge of +4, +2 and 0 at least one starting structure didn't settle, or rearranged the whole cell, and is left out. Where Cr has a partly filled d or f shell, its levels are less sure, since r²SCAN misplaces such a shell. At a charge of +5 a state with three unpaired electrons lay lowest in PBEsol, but had some of its charge in a band. So the one that was kept, with one unpaired electron, may be an excited state, and that charge more stable than it seems."]}, "run_times": {"this_property": ["Our DFT code, r²SCAN single point, 2 runs (2 atoms): 5 s (5×5×5 k-mesh) and 5 s (8×8×8 k-mesh) on 4 vCPUs (AMD EPYC).", "Our DFT code, r²SCAN single point with band energies, 4 runs (2 atoms): from 4 s (5×5×5 k-mesh, bands at 11 k-points) to 6 s (5×5×5 k-mesh, bands at 47 k-points) on 4 vCPUs (AMD EPYC), summing to 20 s.", "Our DFT code, HSE06 single point with band energies (2 atoms, 5×5×5 k-mesh, bands at 2 k-points): 10 s on 16 vCPUs (AMD EPYC).", "Our DFT code, r²SCAN DFPT Γ-point phonons, permittivity and Born charges with their ground state (2 atoms, 6×6×6 k-mesh, further k-points of its own for the field's response): 13 s on 4 vCPUs (AMD EPYC).", "pydefect, finite-size charge corrections, 48 runs: 2 to 4 s each on 4 vCPUs, summing to 2.0 min.", "Its runs, timed or not, include those on the perfect crystal, and any on an element, but not those behind its hull of competing phases."]}}